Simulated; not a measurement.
{"formula": "Zr6CoAl2", "space_group": "P-62m", "property": "Raman spectrum", "method": {"name": "harmonic modes at Γ, from force constants by displacements in r²SCAN", "program": "The DFT code, with our own scripts for the modes and their symmetries", "known_error": "In our tests on 8 metals, half of 23 measured Raman lines were met within 2.1%, but three were 13 to 15% off."}, "notes": ["The lines' areas aren't calculated.", "Scattering by magnons is left out.", "The k-points can move a metal's low modes far: in our tests a denser mesh raised one by half in one metal, and made a large imaginary one real in another.", "The remaining notes are on the crystal's structure and ground state.", "r²SCAN puts the magnetic metals Cr, Fe and Co too low in energy beside many of their compounds, so one that has been made can seem unstable, most of all where that element is among its competing phases."], "caution": "Some of these results are doubtful; see the notes after them.", "values": {"lines_allowed_by_symmetry": 10, "strongest_line_cm-1": null, "strongest_line_percent_of_area": null, "strongest_line_efficiency_1e-9_per_cm_per_sr": null, "total_efficiency_1e-9_per_cm_per_sr": null, "lines": [{"frequency_cm-1": 112, "symmetry": "E″", "kinetic_energy_and_motion": "Zr 100%"}, {"frequency_cm-1": 119, "symmetry": "E′", "kinetic_energy_and_motion": "Zr 89%"}, {"frequency_cm-1": 127, "symmetry": "E′", "kinetic_energy_and_motion": "Zr 68%, Co 28%"}, {"frequency_cm-1": 130, "symmetry": "A1′", "kinetic_energy_and_motion": "Zr 100%"}, {"frequency_cm-1": 148, "symmetry": "E″", "kinetic_energy_and_motion": "Zr 100%"}, {"frequency_cm-1": 175, "symmetry": "E′", "kinetic_energy_and_motion": "Zr 77%, Co 22%"}, {"frequency_cm-1": 184, "symmetry": "E′", "kinetic_energy_and_motion": "Zr 60%, Co 40%"}, {"frequency_cm-1": 193, "symmetry": "A1′", "kinetic_energy_and_motion": "Zr 100%"}, {"frequency_cm-1": 288, "symmetry": "E′", "kinetic_energy_and_motion": "Al 95%"}, {"frequency_cm-1": 309, "symmetry": "E′", "kinetic_energy_and_motion": "Al 81%, Zr 18%"}], "optical_modes_by_where_symmetry_allows_them": {"Raman": "2A1′ + 2E″", "infrared": "3A2″", "Raman and infrared": "6E′", "neither Raman nor infrared": "A1″ + 2A2′"}}, "structure": {"cell": {"a": 7.927, "c": 3.337}, "sites": [["Zr", "3f", 0.4018, 0, 0], ["Zr", "3g", 0.7519, 0, 0.5], ["Co", "1a", 0, 0, 0], ["Al", "2d", "1/3", "2/3", 0.5]], "relaxed_in": "r²SCAN", "starting_structure": "a calculated one from the Materials Project"}, "ground_state": {"method": "r²SCAN", "program": "dft", "energy_above_hull_meV_per_atom": 9, "magnetic_order": "ferromagnetic", "kind_of_order_is_decided_in_this_method": false}, "notes_on_the_results": {"notes": ["In r²SCAN the crystal has no gap, so any laser would be in resonance.", "Its harmonic spectrum, by frozen waves, has a mode of 41i cm⁻¹ at A, so the crystal may distort at 0 K, and all of this is for the undistorted structure. r²SCAN can invent an imaginary mode in a magnetic metal: in our test it gave a stable ferromagnet (hcp Co) a large one, in two programs.", "The remaining notes are on the crystal's structure and ground state.", "The magnetic order is undecided, since the lowest states are too close to rank with confidence. DFT often gives a metal weak moments that the real one lacks, so this one's may not be real."]}, "run_times": {"this_property": ["r²SCAN finite-difference Γ-point phonons with their ground state (9 atoms, 735 k-points, spin-polarised): 10 min on 16 vCPUs (AMD EPYC)."]}}